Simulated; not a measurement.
{"material": "amorphous SiO₂/largely crystalline HfO₂ with an oxide layer of 75% Na and 25% Ti", "family": "dipole layers between amorphous silica and largely crystalline hafnia", "design": {"dopant": "Ti", "codopant": "Na", "share": 75}, "added_cations_1e14_per_cm2": {"Na": 5.44, "Ti": 1.81}, "method": "Learned potentials made this structure. NEP89 quenched the two films, and PET-MAD relaxed them, and then, with every mass set to 25 u, melted the middle of the stack at 5000 K, held it at 3200 K for 4.5 ps, cooled it to 1400 K in 9 ps and then to 100 K, and relaxed it. r²SCAN at 500 eV (PAW, Γ point, dipole correction) then relaxed it for up to 12 steps, towards 0.12 eV/Å. Atoms tagged 0 stayed where the potentials put them, and those tagged 2 moved as one body. The undoped stacks' and crystalline oxides' values were calculated beforehand in the DFT code, with the same PAW files. A threshold shift is the vacuum step of a blank, which is the same stack with a layer of HfO₂, less this stack's.", "check_against_measurements": "This method missed its check: for six elements, differences between mean shifts were 0.32 V off, where 0.25 was allowed and predicting no change gives 0.44. That supports a large change's direction, and not its size. The other quantities are unchecked. No measured shift was compared for Na. Measured with Ti alone, in other stacks: about +0.25 V for 1 nm of its oxide (Maeng et al., Applied Physics Letters 96, 082905, 2010).", "limits": "There is no silicon channel, gate metal or fixed charge, and the layer was put at the interface by hand. The potentials have no explicit long-range electrostatics. PET-MAD's energies favour large dipoles more than r²SCAN's do, so it probably exaggerates differences between layers. The slab's free faces can set its gap. The melt's height is fixed by an assumed volume for each oxide, which the added thickness mostly repeats.", "note": "This is one small glass. Its step scatters from glass to glass by 0.6 to 1.2 V, depending on the layer, so only the mean of many is a prediction. A state's shares are as the DFT code divides it among the atoms, and another division would give other shares.", "zero_of_the_shifts": "The blank only adds HfO₂ to HfO₂, which should shift nothing, yet its vacuum step lies 0.26 ± 0.05 V from that of the stack with no layer, for an unknown cause. So the zero of these shifts is unsure by about that much, and those from the blank were mostly more negative than the measured ones.", "threshold_shift_of_all_cells_V": {"mean": -1.309, "standard_error": 0.075, "cells": 128, "mean_from_the_stack_with_no_layer": -1.045}, "r2SCAN": {"vacuum_step_hafnia_less_silica_eV": -0.507, "slab_gap_eV": 3.445, "highest_filled_state_shares": {"O": 0.94, "Si": 0.04, "Hf": 0.0, "Na": 0.02, "Ti": 0.0}, "lowest_empty_state_shares": {"O": 0.21, "Si": 0.0, "Hf": 0.05, "Na": 0.01, "Ti": 0.74}, "threshold_shift_V": -1.354, "largest_force_left_eV_per_angstrom": 0.092, "dopants": {"Na": {"effective_coordination_number": 3.75, "oxygen_bond_angstrom": 2.377, "share_of_its_oxygens_on_Si": 0.78, "share_of_its_oxygens_on_Hf": 0.67}, "Ti": {"effective_coordination_number": 4.67, "oxygen_bond_angstrom": 1.891, "share_of_its_oxygens_on_Si": 0.0, "share_of_its_oxygens_on_Hf": 1.0}}, "Si_O_Si_bridges": 42, "oxygens_on_one_Si": 12, "O_O_bonds": 0}, "structure_from_the_learned_potentials": {"cell_angstrom": [10.5, 10.5, 28.0], "elements": "O O O O Si O Si O O O O O Si O O Si Si Si O Si Si O O O Si O Si O O Si O O O Si O O O O O Si Si O O Si O O O O O Si Si O O O O O O Si Si O Si O O O Si Si O O Si O O Si O Hf Hf O O O O O O O O O O O O Hf O O Hf Hf O O O Hf Hf O O Hf O Hf Hf O Hf Hf Hf Hf O O Hf O Hf O O O O O O O O O O Hf O O O O Hf Hf Hf Hf O O O O Hf O Hf O O Hf O O Na Na Na Na Na O O Ti O O Na Ti O O O", "tags": "010011110010000101000110111100010010000011101100100010111111000110101101212112222211122112221222111211121121112222121111211121222112122222212111111111111111111", "positions_angstrom": [[7.958, 3.794, 7.445], [6.253, 8.542, 9.794], [5.118, 6.359, 5.145], [9.864, 5.05, 5.894], [2.95, 9.606, 9.412], [0.899, 2.778, 9.623], [3.665, 4.863, 10.372], [4.403, 9.602, 16.976], [9.252, 0.925, 7.596], [0.346, 1.408, 5.463], [5.099, 5.537, 9.949], [6.62, 9.999, 7.459], [1.799, 3.466, 8.407], [5.679, 4.941, 7.234], [5.818, 0.955, 5.286], [9.167, 10.137, 14.521], [1.825, 1.175, 6.141], [6.106, 8.437, 11.441], [1.164, 7.209, 6.352], [4.845, 2.131, 5.837], [5.746, 4.946, 5.601], [6.587, 3.475, 9.528], [6.805, 4.604, 11.95], [1.703, 10.051, 6.146], [1.12, 1.193, 10.106], [4.864, 7.442, 11.896], [8.663, 6.75, 11.352], [7.476, 7.636, 12.009], [5.318, 7.782, 7.474], [0.31, 5.913, 6.926], [3.46, 8.271, 5.8], [7.295, 2.648, 14.228], [8.858, 8.914, 8.625], [5.643, 9.071, 8.408], [2.936, 8.591, 10.638], [2.117, 8.838, 8.225], [7.311, 4.863, 5.136], [4.976, 3.59, 5.085], [1.847, 2.175, 7.429], [2.095, 8.552, 6.627], [9.185, 7.429, 9.166], [9.062, 0.062, 12.926], [8.674, 0.616, 10.28], [9.296, 1.217, 5.967], [9.346, 5.512, 12.086], [3.117, 4.031, 9.102], [4.357, 10.012, 8.726], [9.771, 6.56, 7.951], [9.89, 7.659, 10.636], [6.4, 3.652, 7.918], [5.002, 7.804, 5.874], [8.697, 2.614, 5.391], [7.805, 0.114, 15.2], [8.28, 0.032, 5.417], [0.386, 0.066, 9.21], [8.988, 2.635, 11.974], [2.752, 5.941, 11.115], [9.304, 10.461, 8.91], [4.037, 0.509, 16.132], [4.432, 3.664, 11.28], [6.719, 10.214, 5.822], [3.318, 1.574, 5.563], [5.481, 2.404, 7.347], [0.5, 1.118, 11.592], [9.341, 1.082, 11.738], [8.514, 4.124, 5.948], [2.615, 0.618, 10.016], [6.064, 8.851, 5.197], [5.867, 4.325, 10.728], [5.93, 9.85, 12.088], [1.253, 4.799, 7.658], [3.232, 7.452, 11.782], [6.206, 2.486, 21.092], [8.669, 9.431, 18.809], [7.67, 2.484, 22.484], [7.026, 9.782, 17.865], [2.248, 0.886, 18.558], [0.952, 5.986, 21.095], [0.953, 9.491, 21.091], [0.955, 2.49, 21.101], [8.928, 9.5, 20.894], [3.717, 7.74, 22.85], [6.765, 7.91, 15.676], [8.522, 5.412, 14.602], [2.518, 4.035, 18.219], [6.523, 4.232, 22.914], [3.68, 9.501, 20.895], [0.723, 0.452, 17.113], [4.698, 0.659, 19.369], [3.715, 4.238, 22.861], [5.093, 7.735, 21.385], [7.675, 5.983, 22.483], [9.973, 6.306, 17.078], [1.278, 7.739, 22.903], [8.931, 2.487, 20.902], [5.087, 0.737, 21.384], [9.114, 2.604, 18.699], [2.251, 7.716, 19.227], [7.402, 6.14, 17.249], [10.337, 0.739, 21.386], [6.146, 3.698, 16.372], [6.137, 8.014, 17.592], [3.387, 9.531, 18.806], [6.528, 7.734, 22.91], [3.408, 5.953, 18.706], [6.696, 1.712, 15.847], [7.675, 9.488, 22.48], [3.672, 2.342, 18.756], [9.908, 0.693, 19.151], [2.466, 0.691, 15.772], [2.425, 5.986, 22.48], [6.202, 9.486, 21.095], [2.424, 2.488, 22.489], [8.962, 4.238, 22.858], [0.157, 2.503, 17.29], [1.271, 0.736, 22.913], [1.962, 6.297, 17.249], [10.485, 0.37, 15.165], [1.04, 4.278, 15.17], [9.955, 9.216, 17.298], [8.962, 0.736, 22.859], [10.116, 7.678, 19.302], [4.875, 4.188, 19.184], [8.762, 5.988, 18.801], [6.52, 0.737, 22.909], [4.874, 6.142, 17.407], [3.713, 0.739, 22.857], [1.274, 4.24, 22.915], [10.34, 7.739, 21.382], [8.188, 4.052, 13.22], [8.515, 7.026, 15.609], [10.339, 4.236, 21.389], [7.678, 4.218, 18.841], [8.93, 5.989, 20.898], [8.967, 7.74, 22.851], [3.682, 5.984, 20.898], [2.424, 9.491, 22.479], [3.68, 2.491, 20.903], [5.087, 4.233, 21.389], [10.211, 4.407, 19.127], [6.204, 5.982, 21.098], [0.872, 4.502, 17.026], [4.767, 7.93, 19.202], [4.573, 1.788, 17.029], [1.688, 9.157, 14.494], [1.226, 2.187, 14.43], [5.15, 1.305, 12.542], [0.961, 5.872, 13.429], [9.038, 3.916, 9.937], [5.053, 0.682, 14.882], [9.431, 8.51, 14.575], [0.916, 7.739, 17.898], [8.095, 6.354, 9.807], [7.586, 7.681, 19.095], [6.112, 9.329, 14.207], [6.169, 4.71, 17.722], [1.866, 9.191, 17.303], [2.402, 7.628, 13.097], [7.898, 1.86, 17.432]]}, "structure_after_r2SCAN": {"cell_angstrom": [10.5, 10.5, 28.0], "elements": "O O O O Si O Si O O O O O Si O O Si Si Si O Si Si O O O Si O Si O O Si O O O Si O O O O O Si Si O O Si O O O O O Si Si O O O O O O Si Si O Si O O O Si Si O O Si O O Si O Hf Hf O O O O O O O O O O O O Hf O O Hf Hf O O O Hf Hf O O Hf O Hf Hf O Hf Hf Hf Hf O O Hf O Hf O O O O O O O O O O Hf O O O O Hf Hf Hf Hf O O O O Hf O Hf O O Hf O O Na Na Na Na Na O O Ti O O Na Ti O O O", "tags": "010011110010000101000110111100010010000011101100100010111111000110101101212112222211122112221222111211121121112222121111211121222112122222212111111111111111111", "positions_angstrom": [[7.958, 3.794, 7.445], [6.251, 8.547, 9.791], [5.118, 6.359, 5.145], [9.864, 5.05, 5.894], [2.939, 9.634, 9.41], [0.875, 2.782, 9.609], [3.644, 4.938, 10.363], [4.054, 9.673, 16.953], [9.252, 0.925, 7.596], [0.346, 1.408, 5.463], [5.061, 5.615, 9.883], [6.62, 9.999, 7.459], [1.799, 3.466, 8.407], [5.679, 4.941, 7.234], [5.818, 0.955, 5.286], [8.875, 10.196, 14.47], [1.825, 1.175, 6.141], [6.091, 8.48, 11.44], [1.164, 7.209, 6.352], [4.845, 2.131, 5.837], [5.746, 4.946, 5.601], [6.552, 3.515, 9.525], [6.834, 4.737, 11.854], [1.703, 10.051, 6.146], [1.085, 1.199, 10.109], [4.835, 7.495, 11.907], [8.639, 6.766, 11.377], [7.45, 7.67, 11.994], [5.318, 7.782, 7.474], [0.31, 5.913, 6.926], [3.46, 8.271, 5.8], [6.886, 2.745, 14.078], [8.858, 8.914, 8.625], [5.643, 9.071, 8.408], [2.909, 8.642, 10.648], [2.117, 8.838, 8.225], [7.311, 4.863, 5.136], [4.976, 3.59, 5.085], [1.847, 2.175, 7.429], [2.095, 8.552, 6.627], [9.184, 7.426, 9.176], [8.93, 0.044, 12.852], [8.638, 0.669, 10.241], [9.296, 1.217, 5.967], [9.312, 5.545, 12.154], [3.092, 4.049, 9.13], [4.357, 10.012, 8.726], [9.771, 6.56, 7.951], [9.878, 7.658, 10.648], [6.4, 3.652, 7.918], [5.002, 7.804, 5.874], [8.697, 2.614, 5.391], [7.486, 0.239, 15.048], [8.28, 0.032, 5.417], [0.365, 0.054, 9.222], [8.909, 2.642, 12.03], [2.723, 6.013, 11.1], [9.286, 10.465, 8.909], [3.715, 0.584, 16.113], [4.431, 3.791, 11.296], [6.719, 10.214, 5.822], [3.318, 1.574, 5.563], [5.481, 2.404, 7.347], [0.433, 1.137, 11.584], [9.27, 1.105, 11.723], [8.514, 4.124, 5.948], [2.587, 0.65, 9.985], [6.064, 8.851, 5.197], [5.846, 4.428, 10.685], [5.909, 9.903, 12.06], [1.253, 4.799, 7.658], [3.2, 7.513, 11.797], [5.793, 2.57, 21.058], [8.301, 9.515, 18.77], [7.258, 2.568, 22.451], [6.672, 9.893, 17.814], [1.888, 0.983, 18.511], [0.54, 6.07, 21.061], [0.54, 9.575, 21.058], [0.542, 2.574, 21.068], [8.516, 9.584, 20.86], [3.304, 7.824, 22.817], [6.437, 7.998, 15.656], [8.156, 5.464, 14.607], [2.152, 4.112, 18.169], [6.11, 4.316, 22.88], [3.267, 9.585, 20.862], [0.37, 0.534, 17.078], [4.311, 0.734, 19.332], [3.302, 4.322, 22.828], [4.68, 7.819, 21.351], [7.262, 6.067, 22.45], [9.61, 6.374, 17.048], [0.865, 7.823, 22.87], [8.518, 2.571, 20.869], [4.674, 0.821, 21.35], [8.744, 2.686, 18.654], [1.86, 7.795, 19.213], [7.04, 6.2, 17.204], [9.924, 0.823, 21.353], [5.789, 3.784, 16.291], [5.762, 8.125, 17.553], [3.008, 9.617, 18.783], [6.115, 7.818, 22.876], [3.053, 6.039, 18.667], [6.357, 1.816, 15.766], [7.262, 9.572, 22.447], [3.313, 2.427, 18.721], [9.505, 0.783, 19.119], [2.146, 0.757, 15.752], [2.012, 6.07, 22.447], [5.789, 9.57, 21.061], [2.011, 2.572, 22.455], [8.55, 4.322, 22.824], [-0.193, 2.586, 17.268], [0.858, 0.82, 22.879], [1.605, 6.377, 17.224], [10.171, 0.454, 15.128], [0.674, 4.342, 15.139], [9.599, 9.313, 17.27], [8.549, 0.82, 22.825], [9.72, 7.756, 19.263], [4.495, 4.277, 19.136], [8.378, 6.063, 18.769], [6.107, 0.821, 22.876], [4.51, 6.226, 17.365], [3.3, 0.823, 22.824], [0.862, 4.324, 22.882], [9.927, 7.823, 21.348], [8.04, 4.08, 13.24], [8.173, 7.091, 15.592], [9.926, 4.32, 21.356], [7.285, 4.289, 18.801], [8.517, 6.073, 20.864], [8.554, 7.824, 22.817], [3.27, 6.068, 20.864], [2.011, 9.575, 22.445], [3.267, 2.575, 20.869], [4.674, 4.317, 21.355], [9.82, 4.486, 19.081], [5.791, 6.066, 21.065], [0.505, 4.579, 16.999], [4.374, 8.004, 19.161], [4.242, 1.868, 16.999], [1.425, 9.226, 14.444], [1.006, 2.252, 14.401], [5.395, 1.439, 12.624], [0.927, 5.901, 13.41], [9.023, 3.987, 10.052], [4.73, 0.732, 14.858], [9.116, 8.574, 14.58], [0.555, 7.818, 17.878], [8.099, 6.348, 9.817], [7.199, 7.769, 19.028], [5.726, 9.358, 14.184], [5.803, 4.789, 17.658], [1.513, 9.274, 17.286], [2.356, 7.693, 13.105], [7.58, 1.981, 17.312]]}, "run_times": ["melt and quench of 2 cells with the learned potential PET-MAD, 64 runs (159 atoms): 2,550 to 6,234 s each on 4 vCPUs (AMD EPYC, Intel Xeon).", "r²SCAN relaxation, 128 runs (159 atoms): 99 to 938 s each on 16 vCPUs (AMD EPYC, Intel Xeon).", "HSE06 single point, 4 runs (159 atoms): 542 to 815 s each on 16 vCPUs (AMD EPYC, Intel Xeon)."]}